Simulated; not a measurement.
{"title": "SiH₂* → SiH* + H*, bridging neighbouring atoms of two dimers in one row (Si and Si) on Si(001)-2×1, with one C atom in the nearest like top site that isn't bonded to the site", "sort": "decomposition of an adsorbed fragment", "process": "epitaxy on Si from the vapour, or its doping, pretreatment or contamination", "equation": "SiH₂* → SiH* + H*", "surface": "Si(001)-2×1, with one C atom in the nearest like top site that isn't bonded to the site: rows of dimers, eight to a cell. It is clean but for the reacting site. The site is neighbouring atoms of two dimers in one row (Si and Si), which the group bridges. In the equation, * marks a group on the surface.", "series": [{"series": "decomposition of an adsorbed fragment, as a guest atom changes (reaction: SiH₂* → SiH* + H*; crystal: Si; face: (001)-2×1; cover of the other sites: none; bridging neighbouring atoms of two dimers in one row (Si and Si))", "what_changes": "a guest atom", "here": "with one C atom in the nearest like top site that isn't bonded to the site"}, {"series": "decomposition of an adsorbed fragment, as the site changes (reaction: SiH₂* → SiH* + H*; crystal: Si; face: (001)-2×1; cover of the other sites: none; a guest atom: with one C atom in the nearest like top site that isn't bonded to the site)", "what_changes": "the site", "here": "bridging neighbouring atoms of two dimers in one row (Si and Si)"}], "method": {"slab": "The slab has 7 atomic layers, and was built at the bulk's r²SCAN+rVV10 lattice constants. Its lowest two layers are held, as is the underside's ending of H. The top's reconstruction and cover were chosen, and weren't tested against others. For this record DFT relaxed all but the 64 held atoms of the slab's 147 (Si₁₁₂CH₃₄), in a periodic cell of 15.37 by 15.37 Å at 90° (2.36 nm²) that is 25 Å high.", "dft": "Plane-wave PAW DFT in our DFT code, with a cutoff of 510 eV (around which the plane waves fade out), the single k-point (0.25, 0.25), Gaussian smearing of 0.02 eV and a dipole correction. Structures were converged on r²SCAN+rVV10's own forces, to 0.03 eV/Å unless a doubt says otherwise, by our optimiser, in which a learned potential only chooses the next point. Each energy is then a single point with a search for lower electronic states, magnetic ones included. The values in HSE06-D3(BJ), rev-vdW-DF2 and RPBE are such single points on r²SCAN+rVV10's structures, and not those methods' own minima or saddles. RPBE has no dispersion term, so can put a state that dispersion binds, as it does a large adsorbed molecule, far too high.", "search": "Paths were searched with the potential PET-MAD (PET-MAD-S 1.6, learned from r²SCAN without spin), with D3(BJ) added. From 4 choices of reacting atoms it relaxed 107 poses with the bonds half made, tried to climb from 13 of them to saddles, and drove the bonds from 10 other starts, and found 23 paths, repeats included. The choices were of these sorts: the group's H moves to a surface Si atom that is bonded to its site; the group's H moves to a surface Si atom that is three or more bonds from its site. 3 of the lowest paths were then tried in DFT. The record gives one that runs downhill from the gas if there is one, and otherwise the lowest, preferring those without side reactions. Each saddle has a negative curvature in DFT, and was followed down on both sides. A lower path, or another reaction altogether, may exist.", "zero_point_terms": "They are harmonic, from the vibrations of 8 atoms at and around the reacting bonds, with all the others held. Each is for r²SCAN+rVV10's own states, and needn't suit a method whose value is between others. ", "warnings": "The optimiser's points go through the program's interface for dynamics, which can warn of a trajectory's energy whenever the search jumps to an unrelated structure. A real change of electronic state at a given structure shows against its single point, and is then listed as a doubt."}, "known_errors": ["This sort of step missed our check against measurements. Against a barrier that we estimated from the measured lifetime of SiH₃ on Si(001) and an assumed prefactor, with zero-point terms added and the lowest of our mechanisms, r²SCAN+rVV10 was 0.34 eV too low (36% of its size). On the same structures the error was 0.34 eV (37%) in HSE06-D3(BJ), 0.53 eV (56%) in rev-vdW-DF2, 0.40 eV (43%) in RPBE.", "In 94 random steps of this kind, a second search with two to four times the tries found a path more than 0.1 eV lower, or one with no barrier, in 6, where barriers averaged 1.0 eV. Six slower ones hadn't ended, and neither search can find a mechanism that wasn't among its routes.", "On our structures, mostly of non-metals, VASP's single points repeated 133 of r²SCAN+rVV10's barriers to 0.008 eV on average (1% of their mean size), and 159 reaction energies to 0.012 eV (1%). A finer k-mesh moved such values by under 0.01 eV on average (under 1%), and by 0.17 eV at most.", "Energies are electronic ones, extrapolated to no smearing, with no zero-point, thermal or entropy terms and no spin–orbit coupling. They hold for this slab and coverage, and the slab's size wasn't varied for this case."], "doubts": ["Some of these results are doubtful; see the notes after them."], "reacting_bonds": {"site_and_mechanism": "the group's H moves to a surface Si atom that is bonded to its site", "bonds_to_form": ["H147–Si12"], "bonds_to_break": ["Si145–H147"]}, "outcome": "One saddle was found on the path.", "values": [{"quantity": "barrier", "definition": "The energy of the saddle less that of the surface before the step. The path itself starts 0.20 eV above the latter, and no barrier between those two was calculated.", "eV": {"r²SCAN+rVV10": 0.95, "HSE06-D3(BJ)": 0.99, "rev-vdW-DF2": 0.68, "RPBE": 0.74}, "agreement": "The slab's 3 methods with dispersion span 0.31 eV, or 33% of r²SCAN+rVV10's value.", "zero_point_term_to_add_eV": {"r²SCAN+rVV10": -0.08}}, {"quantity": "reverse barrier", "definition": "The energy of the saddle less that of the path's end.", "eV": {"r²SCAN+rVV10": 0.93, "HSE06-D3(BJ)": 0.89, "rev-vdW-DF2": 0.81, "RPBE": 0.85}, "agreement": "The slab's 3 methods with dispersion span 0.12 eV, or 13% of r²SCAN+rVV10's value.", "zero_point_term_to_add_eV": {"r²SCAN+rVV10": -0.07}}, {"quantity": "reaction energy", "definition": "The energy of the path's end less that of the surface before the step. It's negative where the step releases energy. The product is the minimum in which this path ends, and may not be the lowest.", "eV": {"r²SCAN+rVV10": 0.02, "HSE06-D3(BJ)": 0.1, "rev-vdW-DF2": -0.13, "RPBE": -0.11}, "agreement": "The slab's 3 methods with dispersion disagree on the sign, and span 0.23 eV.", "zero_point_term_to_add_eV": {"r²SCAN+rVV10": -0.01}}, {"quantity": "reaction energy to the lowest product found", "definition": "The same equation's energy, to the lowest product of a separate search over sites and conformers, which a learned potential proposed and DFT relaxed. No path to that product was calculated. This case's series take this value. Its route or site, before it relaxed: the group's H moves to a surface Si atom that is bonded to its site. In it Si12 is bonded to H147, Si24, Si28 and Si11; Si145 is bonded to H146, Si15, Si11 and Si27; H147 is bonded to Si12.", "eV": {"r²SCAN+rVV10": -0.5, "HSE06-D3(BJ)": -0.47, "rev-vdW-DF2": -0.65, "RPBE": -0.55}, "agreement": "The slab's 3 methods with dispersion agree on the sign, and span 0.18 eV, or 36% of r²SCAN+rVV10's value. RPBE, without dispersion, has the same sign as r²SCAN+rVV10."}], "rate_constants": {"about": "log₁₀ of rates in s⁻¹ over one saddle at one site, by harmonic transition-state theory. Each takes its method's energies, and r²SCAN+rVV10's quantum vibrations of the atoms that the zero-point terms cover, with those under 50 cm⁻¹ raised to that. The spread is that of the methods with dispersion. It isn't the whole error, since tunnelling, other paths, anharmonic motion and the other atoms' entropy are left out. None is given where a barrier is too low for the theory, or from a molecule that the method binds by under 3kT. They haven't been checked against measurements, and aren't rates of growth or etching.", "tables": [{"of": "From the surface before the step over the saddle.", "rates": [{"celsius": 400, "log10_per_second": {"r²SCAN+rVV10": 6.3, "HSE06-D3(BJ)": 6.0, "rev-vdW-DF2": 8.3, "RPBE": 7.9}, "spread_in_decades": 2.3}, {"celsius": 600, "log10_per_second": {"r²SCAN+rVV10": 7.8, "HSE06-D3(BJ)": 7.6, "rev-vdW-DF2": 9.4, "RPBE": 9.0}, "spread_in_decades": 1.8}, {"celsius": 800, "log10_per_second": {"r²SCAN+rVV10": 8.8, "HSE06-D3(BJ)": 8.6, "rev-vdW-DF2": 10.1, "RPBE": 9.8}, "spread_in_decades": 1.5}, {"celsius": 1000, "log10_per_second": {"r²SCAN+rVV10": 9.5, "HSE06-D3(BJ)": 9.3, "rev-vdW-DF2": 10.5, "RPBE": 10.3}, "spread_in_decades": 1.2}]}, {"of": "Backwards from the path's end over the saddle. ", "rates": [{"celsius": 400, "log10_per_second": {"r²SCAN+rVV10": 6.6, "HSE06-D3(BJ)": 6.9, "rev-vdW-DF2": 7.5, "RPBE": 7.2}, "spread_in_decades": 0.9}, {"celsius": 600, "log10_per_second": {"r²SCAN+rVV10": 8.1, "HSE06-D3(BJ)": 8.3, "rev-vdW-DF2": 8.8, "RPBE": 8.6}, "spread_in_decades": 0.7}, {"celsius": 800, "log10_per_second": {"r²SCAN+rVV10": 9.1, "HSE06-D3(BJ)": 9.2, "rev-vdW-DF2": 9.6, "RPBE": 9.4}, "spread_in_decades": 0.5}, {"celsius": 1000, "log10_per_second": {"r²SCAN+rVV10": 9.7, "HSE06-D3(BJ)": 9.9, "rev-vdW-DF2": 10.2, "RPBE": 10.0}, "spread_in_decades": 0.5}]}]}, "notes": ["HSE06-D3(BJ)'s values are less sure, since the program warned of the surface before the step, the saddle and the path's end (dispersion reference change)."], "states": {"about": "All of these are r²SCAN+rVV10's, unless a key names another method. An atom's number is its place in the cell, and a bonded neighbour is any atom within about 1.3 times the sum of the covalent radii, which at a saddle can be a mere contact. Energies count from the surface before the step, with any arriving gas far away. An imaginary wavenumber is from DFT's curvature along a direction that the optimiser's model gave, so its size is a lower limit. Stiff vibrations are the harmonic ones above 1300 cm⁻¹, of the atoms around the reacting bonds alone. Bader's charges are left out where their basins were doubtful, and on a slab with covalent bonds between like atoms, where their signs can mislead. Löwdin's are on another scale, and are too positive by the electrons that their orbitals miss, as their mean shows. Atoms' moments are Hirshfeld's. A slab's gap and edges are those of the whole thin slab at its k-points, surface states and underside included, so they aren't the material's own. Those points omit Γ, so they can overstate even the slab's gap, and serve only to compare states. The dipole is the whole cell's, and is positive where its positive end is on top.", "in_order": [{"state": "the surface before the step", "is": "a minimum", "energy_eV": 0.0, "lengths_Å": {"H147–Si12": 4.41, "Si145–H147": 1.49}, "stiff_vibrations_per_cm": [2144, 2167], "bonded_neighbours_Å": {"Si12": "Si24 2.33, Si28 2.33, Si11 2.38", "Si145": "H147 1.49, H146 1.49, Si15 2.42, Si11 2.43", "H147": "Si145 1.49"}, "loewdin_charges_e": {"Si12": 0.04, "Si145": 0.34, "H147": -0.06, "mean of all atoms": 0.04}, "moments_muB": {"cell": 0.0, "Si12": 0.56, "Si16": -0.55}, "gap_eV": {"r²SCAN+rVV10": 0.55, "HSE06-D3(BJ)": 0.9}, "band_edges_from_the_vacuum_eV": {"r²SCAN+rVV10": {"highest_filled": -5.12, "lowest_empty": -4.57}, "HSE06-D3(BJ)": {"highest_filled": -5.26, "lowest_empty": -4.36}}, "dipole_e_Å": -0.11}, {"state": "the path's start", "is": "a minimum", "energy_eV": 0.2, "lengths_Å": {"H147–Si12": 4.55, "Si145–H147": 1.49}}, {"state": "the saddle", "is": "a saddle", "energy_eV": 0.95, "lengths_Å": {"H147–Si12": 1.78, "Si145–H147": 1.72}, "angles_deg": {"Si145–H147–Si12": 107}, "imaginary_wavenumber_per_cm": 231, "stiff_vibrations_per_cm": [2114], "bonded_neighbours_Å": {"Si12": "H147 1.78, Si28 2.33, Si11 2.35, Si24 2.39, Si145 2.82", "Si145": "H146 1.50, H147 1.72, Si11 2.38, Si15 2.48, Si12 2.82", "H147": "Si145 1.72, Si12 1.78"}, "loewdin_charges_e": {"Si12": 0.23, "Si145": 0.4, "H147": -0.06, "mean of all atoms": 0.04}, "gap_eV": {"r²SCAN+rVV10": 0.53, "HSE06-D3(BJ)": 0.85}, "dipole_e_Å": -0.06}, {"state": "the path's end", "is": "a minimum", "energy_eV": 0.02, "lengths_Å": {"H147–Si12": 1.49, "Si145–H147": 3.44}, "stiff_vibrations_per_cm": [2126, 2151], "bonded_neighbours_Å": {"Si12": "H147 1.49, Si28 2.32, Si24 2.32, Si11 2.37", "Si145": "H146 1.50, Si15 2.33, Si16 2.48, Si11 2.55", "H147": "Si12 1.49"}, "loewdin_charges_e": {"Si12": 0.17, "Si145": 0.27, "H147": -0.05, "mean of all atoms": 0.04}, "gap_eV": {"r²SCAN+rVV10": 0.6, "HSE06-D3(BJ)": 0.96}, "dipole_e_Å": -0.11, "other_bonds_since_the_reactants": "Si16–Si145 formed"}]}, "structures": {"about": "Positions in Å of the reacting groups and the atoms that hold them, with the vacuum along +z. The slab is periodic in its plane, so two bonded atoms may be printed a cell apart. The minima and saddles are r²SCAN+rVV10's.", "the path's start": "Si11 8.27 7.76 14.99; Si12 10.57 7.83 14.49; Si15 8.46 11.30 15.01; Si16 10.87 11.50 15.30; Si24 11.40 5.81 13.75; Si28 11.48 9.81 13.79; Si145 7.69 9.57 16.50; H146 6.19 9.54 16.46; H147 8.11 9.50 17.93", "the saddle": "Si11 8.23 7.68 14.85; Si12 10.57 7.89 14.75; Si15 8.62 11.23 15.00; Si16 11.00 11.44 15.23; Si24 11.39 5.82 13.87; Si28 11.41 9.77 13.65; Si145 8.85 9.27 16.51; H146 8.83 9.10 18.00; H147 10.48 8.74 16.31", "the path's end": "Si11 8.56 7.95 15.13; Si12 10.91 7.74 14.91; Si15 8.22 11.48 14.79; Si16 10.59 11.25 15.02; Si24 11.42 5.79 13.75; Si28 11.43 9.59 13.61; Si145 8.97 10.07 16.48; H146 9.02 10.21 17.97; H147 11.55 7.80 16.25"}, "notes_on_the_results": {"doubts": ["A further relaxation, which began with an unpaired electron on each lone dangling bond, lowered the surface before the step by 0.20 eV in r²SCAN+rVV10, and the values use that form. The way to it wasn't calculated, and any other state with two such bonds may be too high by about as much.", "The program warned of the lowest product in HSE06-D3(BJ) (dispersion reference change)."]}, "run_times": ["relaxations with the learned potential PET-MAD and D3(BJ) (147 atoms): 57 s on 8 vCPUs (AMD EPYC).", "r²SCAN+rVV10 relaxation in our DFT code, with the learned potential PET-MAD choosing the steps, 7 runs (147 to 149 atoms): 68 to 248 s each on 16 vCPUs (AMD EPYC, Intel Xeon).", "r²SCAN+rVV10 single point in our DFT code, with a search for lower electronic states, 9 runs (147 atoms): 128 to 601 s each on 16 vCPUs (AMD EPYC, Intel Xeon).", "search for the step's paths with the learned potential PET-MAD and D3(BJ) (147 atoms): 519 s on 16 vCPUs (Intel Xeon).", "r²SCAN+rVV10 search for saddles and their ends in our DFT code, with the learned potential PET-MAD choosing the steps (147 atoms): 2,802 s on 16 vCPUs (Intel Xeon).", "rev-vdW-DF2 single point in our DFT code, with a search for lower electronic states, 2 runs (147 atoms): 71 to 134 s each on 16 vCPUs (AMD EPYC).", "RPBE single point in our DFT code, with a search for lower electronic states, 2 runs (147 atoms): 57 to 221 s each on 16 vCPUs (AMD EPYC, Intel Xeon).", "HSE06-D3(BJ) single point in our DFT code, with a search for lower electronic states, 2 runs (147 atoms): 721 to 1,098 s each on 16 vCPUs (AMD EPYC, Intel Xeon).", "rev-vdW-DF2 single points on 2 structures in our DFT code, with a search for lower electronic states (147 atoms): 125 s on 16 vCPUs (AMD EPYC).", "RPBE single points on 2 structures in our DFT code, with a search for lower electronic states (147 atoms): 151 s on 16 vCPUs (AMD EPYC).", "HSE06-D3(BJ) single points on 2 structures in our DFT code, with a search for lower electronic states (147 atoms): 55 s on one H200.", "r²SCAN+rVV10 force constants by finite differences in our DFT code, 3 runs (147 atoms): 512 to 6,458 s each on 16 vCPUs (AMD EPYC, Intel Xeon).", "search for the lowest product with the learned potential PET-MAD and D3(BJ) (147 atoms): 364 s on 16 vCPUs (AMD EPYC)."]}